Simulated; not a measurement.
{"series": "Responses to fields and strains: GaN with 2 Sr on cation sites and 2 X on cation sites, in a cell of 48 formula units, stress-free", "what_changes": "the element X", "about": "These values are gathered from the members' own records, and the series may have further members that aren't given here. A pair of members is compared in the methods that have both. The methods disagree on it if two put it in opposite orders, each by more than any stated margin, and it's otherwise too close to tell if one is within that margin. Signs are counted likewise. A percentage is null where the mean size is within the margin. Agreement between methods doesn't show that they're right.", "quantities": [{"quantity": "the wurtzite phase's static permittivity along c", "methods_and_checks": ["DFT, for one domain at 0 K, from structures that the learned potential PET-MAD proposed. Each functional has its own relaxations. Against measurements, the static permittivity of stress-free cells in r²SCAN+rVV10 had errors of +0 to +1% (2 values) in GaN."], "members": [{"member": "Ti", "r²SCAN+rVV10": 11.5, "r²SCAN": 11.59, "PBEsol": 12.22, "LDA": 11.74, "HSE06": 11.19}, {"member": "Zr", "r²SCAN+rVV10": 11.73, "r²SCAN": 11.82, "PBEsol": 12.45, "LDA": 11.97, "HSE06": 11.42}, {"member": "Hf", "r²SCAN+rVV10": 11.52, "r²SCAN": 11.6, "PBEsol": 12.22, "LDA": 11.74, "HSE06": 11.23}, {"member": "Si", "r²SCAN+rVV10": 10.97, "r²SCAN": 11.05, "PBEsol": 11.64, "LDA": 11.16, "HSE06": 10.66}, {"member": "Ge", "r²SCAN+rVV10": 11.0, "r²SCAN": 11.09, "PBEsol": 11.7, "LDA": 11.21, "HSE06": 10.68}, {"member": "Sn", "r²SCAN+rVV10": 11.26, "r²SCAN": 11.35, "PBEsol": 11.99, "LDA": 11.48, "HSE06": 10.9}], "agreement": {"margin": 0.05, "all methods": {"on_each_member's_sign": {"agree": 6, "disagree": 0}, "on_each_pair's_order": {"agree": 13, "disagree": 0, "too_close_to_tell": 2}}, "r²SCAN against r²SCAN+rVV10": {"on_each_member's_sign": {"agree": 6, "disagree": 0}, "on_each_pair's_order": {"agree": 13, "disagree": 0, "too_close_to_tell": 2}, "mean_difference": 0.0867, "mean_absolute_difference_as_percent_of_the_mean_size": 0.8, "mean_absolute_difference_in_changes_between_members_as_percent_of_their_mean_size": 1.4}, "PBEsol against r²SCAN+rVV10": {"on_each_member's_sign": {"agree": 6, "disagree": 0}, "on_each_pair's_order": {"agree": 13, "disagree": 0, "too_close_to_tell": 2}, "mean_difference": 0.707, "mean_absolute_difference_as_percent_of_the_mean_size": 6.2, "mean_absolute_difference_in_changes_between_members_as_percent_of_their_mean_size": 6.8}, "LDA against r²SCAN+rVV10": {"on_each_member's_sign": {"agree": 6, "disagree": 0}, "on_each_pair's_order": {"agree": 13, "disagree": 0, "too_close_to_tell": 2}, "mean_difference": 0.22, "mean_absolute_difference_as_percent_of_the_mean_size": 1.9, "mean_absolute_difference_in_changes_between_members_as_percent_of_their_mean_size": 6.1}, "HSE06 against r²SCAN+rVV10": {"on_each_member's_sign": {"agree": 6, "disagree": 0}, "on_each_pair's_order": {"agree": 13, "disagree": 0, "too_close_to_tell": 2}, "mean_difference": -0.317, "mean_absolute_difference_as_percent_of_the_mean_size": 2.8, "mean_absolute_difference_in_changes_between_members_as_percent_of_their_mean_size": 6.8}}}, {"quantity": "the wurtzite phase's e33, in C/m²", "methods_and_checks": ["DFT, for one domain at 0 K, from structures that the learned potential PET-MAD proposed. Each functional has its own relaxations. This quantity wasn't checked against measurements in GaN."], "members": [{"member": "Ti", "r²SCAN+rVV10": 0.84, "r²SCAN": 0.78, "PBEsol": 0.81, "LDA": 0.87, "HSE06": 0.81}, {"member": "Zr", "r²SCAN+rVV10": 0.98, "r²SCAN": 0.91, "PBEsol": 0.95, "LDA": 1.03, "HSE06": 0.96}, {"member": "Hf", "r²SCAN+rVV10": 0.96, "r²SCAN": 0.9, "PBEsol": 0.93, "LDA": 1.0, "HSE06": 0.95}, {"member": "Si", "r²SCAN+rVV10": 0.77, "r²SCAN": 0.71, "PBEsol": 0.73, "LDA": 0.8, "HSE06": 0.75}, {"member": "Ge", "r²SCAN+rVV10": 0.77, "r²SCAN": 0.71, "PBEsol": 0.73, "LDA": 0.8, "HSE06": 0.75}, {"member": "Sn", "r²SCAN+rVV10": 0.84, "r²SCAN": 0.78, "PBEsol": 0.8, "LDA": 0.86, "HSE06": 0.82}], "agreement": {"margin": 0.015, "all methods": {"on_each_member's_sign": {"agree": 6, "disagree": 0}, "on_each_pair's_order": {"agree": 12, "disagree": 0, "too_close_to_tell": 3}}, "r²SCAN against r²SCAN+rVV10": {"on_each_member's_sign": {"agree": 6, "disagree": 0}, "on_each_pair's_order": {"agree": 12, "disagree": 0, "too_close_to_tell": 3}, "mean_difference": -0.0617, "mean_absolute_difference_as_percent_of_the_mean_size": 7.2, "mean_absolute_difference_in_changes_between_members_as_percent_of_their_mean_size": 3.1}, "PBEsol against r²SCAN+rVV10": {"on_each_member's_sign": {"agree": 6, "disagree": 0}, "on_each_pair's_order": {"agree": 13, "disagree": 0, "too_close_to_tell": 2}, "mean_difference": -0.035, "mean_absolute_difference_as_percent_of_the_mean_size": 4.1, "mean_absolute_difference_in_changes_between_members_as_percent_of_their_mean_size": 5.6}, "LDA against r²SCAN+rVV10": {"on_each_member's_sign": {"agree": 6, "disagree": 0}, "on_each_pair's_order": {"agree": 13, "disagree": 0, "too_close_to_tell": 2}, "mean_difference": 0.0333, "mean_absolute_difference_as_percent_of_the_mean_size": 3.9, "mean_absolute_difference_in_changes_between_members_as_percent_of_their_mean_size": 11.1}, "HSE06 against r²SCAN+rVV10": {"on_each_member's_sign": {"agree": 6, "disagree": 0}, "on_each_pair's_order": {"agree": 12, "disagree": 0, "too_close_to_tell": 3}, "mean_difference": -0.02, "mean_absolute_difference_as_percent_of_the_mean_size": 2.3, "mean_absolute_difference_in_changes_between_members_as_percent_of_their_mean_size": 6.2}}}, {"quantity": "the wurtzite phase's d33 with its plane clamped, in pm/V", "methods_and_checks": ["DFT, for one domain at 0 K, from structures that the learned potential PET-MAD proposed. Each functional has its own relaxations. This quantity wasn't checked against measurements in GaN."], "members": [{"member": "Ti", "r²SCAN+rVV10": 2.4, "r²SCAN": 2.24, "PBEsol": 2.44, "LDA": 2.48, "HSE06": 2.31}, {"member": "Zr", "r²SCAN+rVV10": 2.9, "r²SCAN": 2.74, "PBEsol": 3.0, "LDA": 3.02, "HSE06": 2.85}, {"member": "Hf", "r²SCAN+rVV10": 2.85, "r²SCAN": 2.67, "PBEsol": 2.91, "LDA": 2.92, "HSE06": 2.8}, {"member": "Si", "r²SCAN+rVV10": 2.06, "r²SCAN": 1.92, "PBEsol": 2.09, "LDA": 2.12, "HSE06": 2.02}, {"member": "Ge", "r²SCAN+rVV10": 2.1, "r²SCAN": 1.96, "PBEsol": 2.12, "LDA": 2.15, "HSE06": 2.06}, {"member": "Sn", "r²SCAN+rVV10": 2.38, "r²SCAN": 2.22, "PBEsol": 2.39, "LDA": 2.41, "HSE06": 2.3}], "agreement": {"margin": 0.05, "all methods": {"on_each_member's_sign": {"agree": 6, "disagree": 0}, "on_each_pair's_order": {"agree": 12, "disagree": 0, "too_close_to_tell": 3}}, "r²SCAN against r²SCAN+rVV10": {"on_each_member's_sign": {"agree": 6, "disagree": 0}, "on_each_pair's_order": {"agree": 12, "disagree": 0, "too_close_to_tell": 3}, "mean_difference": -0.157, "mean_absolute_difference_as_percent_of_the_mean_size": 6.4, "mean_absolute_difference_in_changes_between_members_as_percent_of_their_mean_size": 4.0}, "PBEsol against r²SCAN+rVV10": {"on_each_member's_sign": {"agree": 6, "disagree": 0}, "on_each_pair's_order": {"agree": 12, "disagree": 0, "too_close_to_tell": 3}, "mean_difference": 0.0433, "mean_absolute_difference_as_percent_of_the_mean_size": 1.8, "mean_absolute_difference_in_changes_between_members_as_percent_of_their_mean_size": 9.0}, "LDA against r²SCAN+rVV10": {"on_each_member's_sign": {"agree": 6, "disagree": 0}, "on_each_pair's_order": {"agree": 12, "disagree": 0, "too_close_to_tell": 3}, "mean_difference": 0.0683, "mean_absolute_difference_as_percent_of_the_mean_size": 2.8, "mean_absolute_difference_in_changes_between_members_as_percent_of_their_mean_size": 8.5}, "HSE06 against r²SCAN+rVV10": {"on_each_member's_sign": {"agree": 6, "disagree": 0}, "on_each_pair's_order": {"agree": 12, "disagree": 0, "too_close_to_tell": 3}, "mean_difference": -0.0583, "mean_absolute_difference_as_percent_of_the_mean_size": 2.4, "mean_absolute_difference_in_changes_between_members_as_percent_of_their_mean_size": 5.7}}}, {"quantity": "the wurtzite phase's thickness coupling kt², in %", "methods_and_checks": ["DFT, for one domain at 0 K, from structures that the learned potential PET-MAD proposed. Each functional has its own relaxations. This quantity wasn't checked against measurements in GaN."], "members": [{"member": "Ti", "r²SCAN+rVV10": 1.9, "r²SCAN": 1.7, "PBEsol": 1.8, "LDA": 2.0, "HSE06": 1.9}, {"member": "Zr", "r²SCAN+rVV10": 2.7, "r²SCAN": 2.3, "PBEsol": 2.5, "LDA": 2.8, "HSE06": 2.6}, {"member": "Hf", "r²SCAN+rVV10": 2.6, "r²SCAN": 2.3, "PBEsol": 2.4, "LDA": 2.7, "HSE06": 2.6}, {"member": "Si", "r²SCAN+rVV10": 1.6, "r²SCAN": 1.4, "PBEsol": 1.5, "LDA": 1.7, "HSE06": 1.6}, {"member": "Ge", "r²SCAN+rVV10": 1.6, "r²SCAN": 1.4, "PBEsol": 1.5, "LDA": 1.7, "HSE06": 1.6}, {"member": "Sn", "r²SCAN+rVV10": 2.0, "r²SCAN": 1.7, "PBEsol": 1.8, "LDA": 2.0, "HSE06": 1.9}], "agreement": {"margin": 0.15, "all methods": {"on_each_member's_sign": {"agree": 6, "disagree": 0}, "on_each_pair's_order": {"agree": 12, "disagree": 0, "too_close_to_tell": 3}}, "r²SCAN against r²SCAN+rVV10": {"on_each_member's_sign": {"agree": 6, "disagree": 0}, "on_each_pair's_order": {"agree": 12, "disagree": 0, "too_close_to_tell": 3}, "mean_difference": -0.267, "mean_absolute_difference_as_percent_of_the_mean_size": 12.9, "mean_absolute_difference_in_changes_between_members_as_percent_of_their_mean_size": 16.3}, "PBEsol against r²SCAN+rVV10": {"on_each_member's_sign": {"agree": 6, "disagree": 0}, "on_each_pair's_order": {"agree": 12, "disagree": 0, "too_close_to_tell": 3}, "mean_difference": -0.15, "mean_absolute_difference_as_percent_of_the_mean_size": 7.3, "mean_absolute_difference_in_changes_between_members_as_percent_of_their_mean_size": 10.5}, "LDA against r²SCAN+rVV10": {"on_each_member's_sign": {"agree": 6, "disagree": 0}, "on_each_pair's_order": {"agree": 12, "disagree": 0, "too_close_to_tell": 3}, "mean_difference": 0.0833, "mean_absolute_difference_as_percent_of_the_mean_size": 4.0, "mean_absolute_difference_in_changes_between_members_as_percent_of_their_mean_size": 5.8}, "HSE06 against r²SCAN+rVV10": {"on_each_member's_sign": {"agree": 6, "disagree": 0}, "on_each_pair's_order": {"agree": 12, "disagree": 0, "too_close_to_tell": 3}, "mean_difference": -0.0333, "mean_absolute_difference_as_percent_of_the_mean_size": 1.6, "mean_absolute_difference_in_changes_between_members_as_percent_of_their_mean_size": 9.3}}}, {"quantity": "the wurtzite phase's C33, in GPa", "methods_and_checks": ["DFT, for one domain at 0 K, from structures that the learned potential PET-MAD proposed. Each functional has its own relaxations. Against measurements, the stiffness of stress-free cells in r²SCAN+rVV10 had errors of −2 to +5% (5 values) in GaN."], "members": [{"member": "Ti", "r²SCAN+rVV10": 350.0, "r²SCAN": 346.0, "PBEsol": 331.0, "LDA": 353.0, "HSE06": 350.0}, {"member": "Zr", "r²SCAN+rVV10": 337.0, "r²SCAN": 334.0, "PBEsol": 318.0, "LDA": 339.0, "HSE06": 336.0}, {"member": "Hf", "r²SCAN+rVV10": 339.0, "r²SCAN": 335.0, "PBEsol": 320.0, "LDA": 342.0, "HSE06": 338.0}, {"member": "Si", "r²SCAN+rVV10": 372.0, "r²SCAN": 368.0, "PBEsol": 351.0, "LDA": 376.0, "HSE06": 371.0}, {"member": "Ge", "r²SCAN+rVV10": 367.0, "r²SCAN": 362.0, "PBEsol": 346.0, "LDA": 370.0, "HSE06": 366.0}, {"member": "Sn", "r²SCAN+rVV10": 354.0, "r²SCAN": 350.0, "PBEsol": 335.0, "LDA": 358.0, "HSE06": 354.0}], "agreement": {"margin": 1.5, "all methods": {"on_each_member's_sign": {"agree": 6, "disagree": 0}, "on_each_pair's_order": {"agree": 14, "disagree": 0, "too_close_to_tell": 1}}, "r²SCAN against r²SCAN+rVV10": {"on_each_member's_sign": {"agree": 6, "disagree": 0}, "on_each_pair's_order": {"agree": 14, "disagree": 0, "too_close_to_tell": 1}, "mean_difference": -4.0, "mean_absolute_difference_as_percent_of_the_mean_size": 1.1, "mean_absolute_difference_in_changes_between_members_as_percent_of_their_mean_size": 3.8}, "PBEsol against r²SCAN+rVV10": {"on_each_member's_sign": {"agree": 6, "disagree": 0}, "on_each_pair's_order": {"agree": 15, "disagree": 0}, "mean_difference": -19.7, "mean_absolute_difference_as_percent_of_the_mean_size": 5.6, "mean_absolute_difference_in_changes_between_members_as_percent_of_their_mean_size": 6.1}, "LDA against r²SCAN+rVV10": {"on_each_member's_sign": {"agree": 6, "disagree": 0}, "on_each_pair's_order": {"agree": 15, "disagree": 0}, "mean_difference": 3.17, "mean_absolute_difference_as_percent_of_the_mean_size": 0.9, "mean_absolute_difference_in_changes_between_members_as_percent_of_their_mean_size": 4.9}, "HSE06 against r²SCAN+rVV10": {"on_each_member's_sign": {"agree": 6, "disagree": 0}, "on_each_pair's_order": {"agree": 15, "disagree": 0}, "mean_difference": -0.667, "mean_absolute_difference_as_percent_of_the_mean_size": 0.2, "mean_absolute_difference_in_changes_between_members_as_percent_of_their_mean_size": 3.0}}}]}